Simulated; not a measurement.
{"title": "the first reaction of Cl₂ near the Ge–Ge back bond of (*Ge)₃GeBr, on Ge(111), with one Br on each top Ge atom", "sort": "an etchant's first reaction at a bond", "process": "chemical etching, by neutral molecules or atoms in a vacuum, with no ions, light or solvent", "equation": "the surface + Cl₂(g) → Cl (on a further Br65) + Cl (on a further Ge47), with the surface's Ge47–Br65 parted, which frees BrCl", "notation": "A star marks an atom that is bound to the rest of the solid, a dot a dangling bond, and (g) one molecule or atom in the gas.", "surface": "Ge(111), with one Br on each top Ge atom. It was made from the H-ended face, with Br in place of each H.", "molecules": ["Cl₂, chlorine"], "method": {"slab": "The slab was cut from the bulk crystal, with 3 bilayers and an H-capped back. The lowest bilayer and its H are held. For this record DFT relaxed all but the 27 held atoms of the slab's 72 (Ge₅₄H₉Br₉), in a periodic cell of 12.00 by 12.00 Å at 120° (1.25 nm²) that is 30 Å high.", "dft": "Plane-wave PAW DFT, with a cutoff of 510 eV (around which the plane waves fade out), a 2×2 mesh of k-points shifted from Γ by 0.5 and 0.5 of a step, Gaussian smearing of 0.01 eV and a dipole correction. Each gas is one molecule in a box, at the same cutoff. Structures were converged on r²SCAN+rVV10's own forces, to 0.03 eV/Å unless a doubt says otherwise, by our optimiser, in which a learned potential only chooses the next point. Each energy is then a single point with a search for lower electronic states, magnetic ones included. The values in HSE06-D3(BJ), rev-vdW-DF2 and RPBE are such single points on r²SCAN+rVV10's structures, and not those methods' own minima or saddles. RPBE has no dispersion term, so can put a state that dispersion binds, as it does a large adsorbed molecule, far too high.", "search": "Paths were searched with the potential PET-MAD (PET-MAD-S 1.6, learned from r²SCAN without spin), with D3(BJ) added. From 7 choices of reacting atoms it relaxed 119 poses with the bonds half made, tried to climb from 24 of them to saddles, and drove the bonds from 10 other starts, and found 23 paths, repeats included. The choices were of these sorts: end on; side on. 6 of the lowest paths were then tried in DFT. The record gives one that runs downhill from the gas if there is one, and otherwise the lowest, preferring those without side reactions. Each saddle has a negative curvature in DFT, and was followed down on both sides. A lower path, or another reaction altogether, may exist. Any barrier between the gas and the path's start wasn't searched for in DFT. Beside those counts, a second search from 40 new starts, with another learned potential, offered DFT two further paths. Paths that begin after some other reaction were refused. That was so for 1 of the first search's tries, so another reaction may come first.", "clusters": "A value “on a cluster” is the slab's in HSE06-D3(BJ), plus the named method's less HSE06-D3(BJ)'s on H14Br2Cl2Ge7, which is cut from each structure around the reacting atoms, with H on its 14 cut bonds. A gas is its own cluster. Those runs are the DFT code's, all-electron and scalar-relativistic, with the functionals in x2c-TZVPPall with added diffuse functions, and with no counterpoise correction. Whatever the cluster leaves out, such as most of a molecule's binding by dispersion, stays the hybrid's. As a test of the cut, the change from r²SCAN+rVV10 to HSE06-D3(BJ) in the reaction energy differs by 0.00 eV between cluster and slab, or 0% of that value.", "zero_point_terms": "They are harmonic, from the vibrations of 9 atoms at and around the reacting bonds, with all the others held.", "warnings": "The optimiser's points go through the program's interface for dynamics, which can warn of a trajectory's energy whenever the search jumps to an unrelated structure. A real change of electronic state at a given structure shows against its single point, and is then listed as a doubt."}, "known_errors": ["Where 17 saddles from the same search were set against experiments, mostly for small molecules on silicon and metals, r²SCAN+rVV10's energy from the gas was off by 0.38 eV on average (70% of their mean size), and too low in 16. Against seven measured activation energies of eliminations from silanes, halodisilanes and germanes in the gas, r²SCAN+rVV10 with zero-point terms was off by 0.18 eV on average (8%), and missed our mark on the changes between like reactions (0.28 eV off, or about 100% of their mean size). On those molecules ωB97M-V (7%) and CCSD(T) (5%) met our marks. The highest step of one atom's removal didn't predict the measured activation energies of eight whole etches of Si and SiO₂, and missed our mark. Three of those, all by halogens or their atoms, had a stage for which no path to a stable product was found, and the other five were off by 0.8 eV on average (about 80%).", "In a random 44 steps with a whole barrier, a harder search from another seed moved that by a mean 0.04 eV (3%), and lowered no highest saddle by over 0.05 eV, but in two it found only a barrier 0.3 or 0.5 eV (5 or 48%) higher. Of eight with a partial or stray path, it lowered one by 1.05 eV (75% of those barriers' mean). Of 11 with no barrier, it gave a saddle in one. ", "Energies are electronic ones, extrapolated to no smearing, with no zero-point, thermal or entropy terms and no spin–orbit coupling. They hold for this slab and coverage, and the slab's size wasn't varied for this case.", "Only this bond was searched, so the etchant may react more easily at another. "], "doubts": ["Some of these results are doubtful; see the notes after them."], "reacting_bonds": {"mechanism_searched": "A search for the cleavage of just this bond found no path from the whole etchant and surface. So this one asked only for one Cl–Cl bond's parting beside it, and the equation tells what followed.", "how_the_search_began": "end on", "bonds_to_break": ["Cl73–Cl74"], "pairs_that_the_search_drew_together": ["Ge37–Cl73"]}, "outcome": "One saddle was found on the path.", "values": [{"quantity": "barrier", "definition": "The energy of the saddle less that of the path's start.", "eV": {"r²SCAN+rVV10": 2.2, "HSE06-D3(BJ)": 2.58, "rev-vdW-DF2": 1.84, "RPBE": 2.32, "ωB97M-V on a cluster": null}, "agreement": "The slab's 3 methods with dispersion span 0.74 eV, or 34% of r²SCAN+rVV10's value.", "zero_point_term_to_add_eV": {"r²SCAN+rVV10": -0.01}}, {"quantity": "saddle's energy from the gas", "definition": "The energy of the saddle less that of the reactants apart. It's negative where the saddle lies below the gas's level.", "eV": {"r²SCAN+rVV10": 2.02, "HSE06-D3(BJ)": 2.39, "rev-vdW-DF2": 1.68, "RPBE": 2.4, "ωB97M-V on a cluster": null}, "agreement": "The slab's 3 methods with dispersion agree on the sign, and span 0.71 eV, or 35% of r²SCAN+rVV10's value. RPBE, without dispersion, has the same sign as r²SCAN+rVV10.", "zero_point_term_to_add_eV": {"r²SCAN+rVV10": 0.0}}, {"quantity": "reverse barrier", "definition": "The energy of the saddle less that of the path's end.", "eV": {"r²SCAN+rVV10": 2.52, "HSE06-D3(BJ)": 2.86, "rev-vdW-DF2": 2.16, "RPBE": 2.7, "ωB97M-V on a cluster": null}, "agreement": "The slab's 3 methods with dispersion span 0.70 eV, or 28% of r²SCAN+rVV10's value.", "zero_point_term_to_add_eV": {"r²SCAN+rVV10": -0.01}}, {"quantity": "largest rise", "definition": "Each method's own largest rise from one state to a later one, between the reactants and the products, among the states that it calculated. In r²SCAN+rVV10 it's from the path's start to the saddle.", "eV": {"r²SCAN+rVV10": 2.2, "HSE06-D3(BJ)": 2.58, "rev-vdW-DF2": 1.84, "RPBE": 2.4, "ωB97M-V on a cluster": null}, "agreement": "The slab's 3 methods with dispersion span 0.74 eV, or 34% of r²SCAN+rVV10's value.", "zero_point_term_to_add_eV": {"r²SCAN+rVV10": -0.01}}, {"quantity": "adsorption energy", "definition": "The energy of the path's start less that of the reactants apart. It's negative where the gas binds, before it reacts. Only places near the reacting sites were searched.", "eV": {"r²SCAN+rVV10": -0.18, "HSE06-D3(BJ)": -0.19, "rev-vdW-DF2": -0.16, "RPBE": 0.08, "ωB97M-V on a cluster": -0.16}, "agreement": "The slab's 3 methods with dispersion agree on the sign, and span 0.03 eV, or 17% of r²SCAN+rVV10's value. RPBE, without dispersion, has the opposite sign to r²SCAN+rVV10.", "zero_point_term_to_add_eV": {"r²SCAN+rVV10": 0.01}}, {"quantity": "reaction energy", "definition": "The energy of the path's end less that of the reactants apart. It's negative where the step releases energy. The product is the minimum in which this path ends, and may not be the lowest.", "eV": {"r²SCAN+rVV10": -0.5, "HSE06-D3(BJ)": -0.47, "rev-vdW-DF2": -0.48, "RPBE": -0.3, "ωB97M-V on a cluster": -0.46}, "agreement": "The slab's 3 methods with dispersion agree on the sign, and span 0.03 eV, or 6% of r²SCAN+rVV10's value. RPBE, without dispersion, has the same sign as r²SCAN+rVV10.", "zero_point_term_to_add_eV": {"r²SCAN+rVV10": 0.01}}], "rate_constants": {"about": "log₁₀ of rates in s⁻¹ over one saddle at one site, by harmonic transition-state theory. Each takes its method's energies, and r²SCAN+rVV10's quantum vibrations of the atoms that the zero-point terms cover, with those under 50 cm⁻¹ raised to that. The spread is that of the methods with dispersion. It isn't the whole error, since tunnelling, other paths, anharmonic motion and the other atoms' entropy are left out. None is given where a barrier is too low for the theory, or from a molecule that the method binds by under 3kT. They haven't been checked against measurements, and aren't rates of growth or etching.", "tables": [{"of": "From the gas over the saddle. It's for a free site and an ideal gas at 1 Torr, and holds while adsorbed molecules mostly desorb again. None is given where they would mostly fill the site.", "rates": [{"celsius": 25, "log10_per_second": {"r²SCAN+rVV10": -32.3, "HSE06-D3(BJ)": -38.7, "rev-vdW-DF2": -26.7, "RPBE": -38.9}, "spread_in_decades": 12.0}, {"celsius": 250, "log10_per_second": {"r²SCAN+rVV10": -17.4, "HSE06-D3(BJ)": -21.0, "rev-vdW-DF2": -14.1, "RPBE": -21.1}, "spread_in_decades": 6.9}, {"celsius": 600, "log10_per_second": {"r²SCAN+rVV10": -9.3, "HSE06-D3(BJ)": -11.4, "rev-vdW-DF2": -7.3, "RPBE": -11.5}, "spread_in_decades": 4.1}]}, {"of": "From the path's start over the saddle. The molecule can desorb instead, so this doesn't rank gases by how readily they react.", "rates": [{"celsius": 25, "log10_per_second": {"r²SCAN+rVV10": -25.5, "HSE06-D3(BJ)": -31.9, "rev-vdW-DF2": -19.4, "RPBE": null}, "spread_in_decades": 12.5}, {"celsius": 250, "log10_per_second": {"r²SCAN+rVV10": -9.6, "HSE06-D3(BJ)": -13.2, "rev-vdW-DF2": -6.1, "RPBE": null}, "spread_in_decades": 7.1}]}, {"of": "Backwards from the path's end over the saddle.", "rates": [{"celsius": 25, "log10_per_second": {"r²SCAN+rVV10": -30.6, "HSE06-D3(BJ)": -36.3, "rev-vdW-DF2": -24.6, "RPBE": -33.7}, "spread_in_decades": 11.7}, {"celsius": 250, "log10_per_second": {"r²SCAN+rVV10": -12.3, "HSE06-D3(BJ)": -15.6, "rev-vdW-DF2": -8.9, "RPBE": -14.1}, "spread_in_decades": 6.7}, {"celsius": 600, "log10_per_second": {"r²SCAN+rVV10": -2.6, "HSE06-D3(BJ)": -4.6, "rev-vdW-DF2": -0.6, "RPBE": -3.7}, "spread_in_decades": 4.0}]}]}, "notes": ["Where two minima follow each other on the path, the saddle between them wasn't located. They can differ in conformation or in bonding.", "ωB97M-V on a cluster gave no energy for the saddle. A closed shell or a doublet on the cluster can't stand for the slab's spin."], "states": {"about": "All of these are r²SCAN+rVV10's, unless a key names another method. An atom's number is its place in the cell, and a bonded neighbour is any atom within about 1.3 times the sum of the covalent radii, which at a saddle can be a mere contact. Energies count from the surface before the step, with any arriving gas far away. An imaginary wavenumber is from DFT's curvature along a direction that the optimiser's model gave, so its size is a lower limit. Bader's charges are left out where their basins were doubtful, and on a slab with covalent bonds between like atoms, where their signs can mislead. Löwdin's are on another scale, and are too positive by the electrons that their orbitals miss, as their mean shows. Atoms' moments are Hirshfeld's. A slab's gap and edges are those of the whole thin slab at its k-points, surface states and underside included, so they aren't the material's own. Those points omit Γ, so they can overstate even the slab's gap, and serve only to compare states. Where a molecule has no bound empty level, its LUMO is a state of its box. The dipole is the whole cell's, and is positive where its positive end is on top.", "in_order": [{"state": "the surface before the step", "is": "a minimum", "bonded_neighbours_Å": {"Ge37": "Ge47 2.44, Ge52 2.44, Ge46 2.44, Ge28 2.45"}, "loewdin_charges_e": {"Ge37": -0.01, "mean of all atoms": 0.03}, "gap_eV": {"r²SCAN+rVV10": 1.31, "HSE06-D3(BJ)": 1.69}, "band_edges_from_the_vacuum_eV": {"r²SCAN+rVV10": {"highest_filled": -5.82, "lowest_empty": -4.51}, "HSE06-D3(BJ)": {"highest_filled": -6.05, "lowest_empty": -4.36}}, "dipole_e_Å": -0.87}, {"state": "the arriving gas", "is": "a molecule of Cl₂", "lengths_Å": {"Cl73–Cl74": 1.99}, "bonded_neighbours_Å": {"Cl73": "Cl74 1.99", "Cl74": "Cl73 1.99"}, "loewdin_charges_e": {"Cl73": 0.05, "Cl74": 0.05, "mean of all atoms": 0.05}, "homo_lumo_gap_eV": {"r²SCAN+rVV10": 3.47, "HSE06-D3(BJ)": 4.75}}, {"state": "the path's start", "is": "a minimum", "energy_eV": -0.18, "lengths_Å": {"Cl73–Cl74": 2.0, "Ge37–Cl73": 5.71}, "bonded_neighbours_Å": {"Ge37": "Ge47 2.44, Ge52 2.44, Ge46 2.44, Ge28 2.45", "Cl73": "Cl74 2.00", "Cl74": "Cl73 2.00"}, "loewdin_charges_e": {"Ge37": -0.01, "Cl73": 0.04, "Cl74": 0.03, "mean of all atoms": 0.03}, "gap_eV": {"r²SCAN+rVV10": 1.31, "HSE06-D3(BJ)": 1.69}, "dipole_e_Å": -0.94}, {"state": "the saddle", "is": "a saddle", "energy_eV": 2.02, "lengths_Å": {"Cl73–Cl74": 3.04, "Ge37–Cl73": 3.76}, "imaginary_wavenumber_per_cm": 214, "bonded_neighbours_Å": {"Ge37": "Ge46 2.44, Ge47 2.46, Ge52 2.46, Ge28 2.49", "Cl73": "Br70 2.42, Br65 2.64", "Cl74": "none"}, "loewdin_charges_e": {"Ge37": 0.01, "Cl73": -0.1, "Cl74": -0.45, "mean of all atoms": 0.03}, "moments_muB": {"cell": 0.0, "Cl74": 0.16}, "gap_eV": {"r²SCAN+rVV10": 0.36, "HSE06-D3(BJ)": 0.77}, "dipole_e_Å": -1.66, "other_bonds_since_the_reactants": "Br65–Cl73 and Br70–Cl73 formed"}, {"state": "intermediate 1", "is": "a minimum", "energy_eV": 1.55, "lengths_Å": {"Cl73–Cl74": 3.67, "Ge37–Cl73": 3.65}, "other_bonds_since_the_reactants": "Br65–Cl73 and Br65–Cl74 formed"}, {"state": "the path's end", "is": "a minimum", "energy_eV": -0.5, "lengths_Å": {"Cl73–Cl74": 5.25, "Ge37–Cl73": 3.7}, "bonded_neighbours_Å": {"Ge37": "Ge47 2.44, Ge52 2.44, Ge46 2.44, Ge28 2.45", "Cl73": "Ge47 2.17", "Cl74": "Br65 2.15"}, "loewdin_charges_e": {"Ge37": -0.01, "Cl73": -0.21, "Cl74": -0.07, "mean of all atoms": 0.03}, "gap_eV": {"r²SCAN+rVV10": 1.31, "HSE06-D3(BJ)": 1.7}, "dipole_e_Å": -1.07, "other_bonds_since_the_reactants": "Ge47–Cl73 and Br65–Cl74 formed, and Ge47–Br65 parted"}]}, "structures": {"about": "Positions in Å of the reacting groups and the atoms that hold them, with the vacuum along +z. The minima and saddles are r²SCAN+rVV10's. The slab is periodic in its plane, so two bonded atoms may be printed a cell apart.", "the path's start": "Ge28 2.00 8.08 11.61; Ge37 2.02 8.08 14.06; Ge46 4.01 6.92 14.84; Ge47 2.01 10.39 14.84; Ge52 0.01 6.93 14.84; Br65 2.00 10.37 17.15; Br70 -0.05 6.88 17.16; Cl73 1.55 7.85 19.75; Cl74 2.20 8.30 21.59", "the saddle": "Ge28 1.99 8.09 11.69; Ge37 2.01 8.13 14.18; Ge46 4.02 6.92 14.89; Ge47 2.02 10.46 14.94; Ge52 -0.02 6.88 14.77; Br65 2.30 10.72 17.28; Br70 -0.20 6.49 17.15; Cl73 0.99 8.50 17.78; Cl74 2.29 10.17 19.95", "the path's end": "Ge28 2.01 8.07 11.61; Ge37 2.01 8.07 14.06; Ge46 4.01 6.92 14.85; Ge47 2.02 10.38 14.82; Ge52 0.01 6.92 14.85; Br65 3.22 11.28 19.70; Br70 0.02 6.92 17.15; Cl73 1.95 10.33 16.99; Cl74 3.78 11.58 21.76"}, "notes_on_the_results": {"doubts": ["By the path's end, Ge47–Br65 parted too. The search didn't ask for that, and the energies include it."]}, "run_times": ["r²SCAN+rVV10 relaxation, with the learned potential PET-MAD choosing the steps, 9 runs (72 to 74 atoms): 64 to 410 s each on 16 vCPUs (AMD EPYC, AMD EPYC 9755, Intel Xeon).", "r²SCAN+rVV10 single point, with a search for lower electronic states, 13 runs (72 to 74 atoms): 94 to 781 s each on 16 vCPUs (AMD EPYC, AMD EPYC 9755, Intel Xeon).", "search for the step's paths with the learned potential PET-MAD and D3(BJ), 2 runs (74 atoms): 1,512 to 2,227 s each on 16 vCPUs (Intel Xeon).", "starts for a second search with the learned potential PET-MAD and D3(BJ), 2 runs (74 atoms): 193 to 411 s each on 8 vCPUs (AMD EPYC).", "searches for saddles and their ends with a learned potential, and not DFT, 2 runs (74 atoms): 111 to 197 s each on one shared H100.", "search for the lowest product with the learned potential PET-MAD and D3(BJ) (74 atoms): 270 s on 16 vCPUs (AMD EPYC).", "r²SCAN+rVV10 relaxation of a molecule in the DFT code, with the learned potential PET-MAD choosing the steps (2 atoms): 10 s on 8 vCPUs (AMD EPYC).", "r²SCAN+rVV10 single point of a molecule in the DFT code, with a search for lower electronic states (2 atoms): 13 s on 8 vCPUs (AMD EPYC).", "rev-vdW-DF2 single point of a molecule in the DFT code, with a search for lower electronic states (2 atoms): 9 s on 8 vCPUs (AMD EPYC).", "RPBE single point of a molecule in the DFT code, with a search for lower electronic states (2 atoms): 5 s on 8 vCPUs (AMD EPYC).", "HSE06-D3(BJ) single point of a molecule in the DFT code, with a search for lower electronic states (2 atoms): 9 s on 8 vCPUs (AMD EPYC).", "rev-vdW-DF2 single point, with a search for lower electronic states, 4 runs (72 to 74 atoms): 124 to 295 s each on 16 vCPUs (AMD EPYC, AMD EPYC 9755, Intel Xeon).", "RPBE single point, with a search for lower electronic states, 4 runs (72 to 74 atoms): 80 to 200 s each on 16 vCPUs (AMD EPYC, AMD EPYC 9755, Intel Xeon).", "HSE06-D3(BJ) single point, with a search for lower electronic states, 4 runs (72 to 74 atoms): 21 to 26 s each on one H100.", "r²SCAN+rVV10 force constants by finite differences in the DFT code, 6 runs (72 to 74 atoms): 1,212 to 2,109 s each on 16 vCPUs (AMD EPYC 9755, Intel Xeon 6975P-C).", "r²SCAN+rVV10 force constants by finite differences in the DFT code (2 atoms): 23 s on 8 vCPUs (AMD EPYC).", "single points on a second search's paths with the learned potential PET-MAD and D3(BJ) (74 atoms): 47 s on 4 vCPUs (Intel Xeon).", "r²SCAN+rVV10 search for saddles and their ends in the DFT code, with the learned potential PET-MAD choosing the steps (74 atoms): 9,175 s on 16 vCPUs (AMD EPYC).", "rev-vdW-DF2 single points on 3 structures in the DFT code, with a search for lower electronic states (74 atoms): 453 s on 16 vCPUs (AMD EPYC).", "RPBE single points on 3 structures in the DFT code, with a search for lower electronic states (74 atoms): 274 s on 16 vCPUs (AMD EPYC).", "HSE06-D3(BJ) single points on 3 structures in the DFT code, with a search for lower electronic states (74 atoms): 90 s on one H100.", "single points of a molecule or a capped cluster in HSE06-D3(BJ), ωB97M-V, r²SCAN+rVV10, in a triple-zeta basis, in the DFT code, 2 runs (2 to 23 atoms): 3 to 40 s each on 8 vCPUs (AMD EPYC).", "single points of a molecule or a capped cluster in HSE06-D3(BJ), ωB97M-V, r²SCAN+rVV10, in a triple-zeta basis, in the DFT code, 2 runs (25 atoms): 25 to 54 s each on 16 vCPUs (AMD EPYC, Intel Xeon Platinum 8375C).", "search for open lines to the bond with the learned potential PET-MAD and D3(BJ) (74 atoms): 565 s on 16 vCPUs (AMD EPYC).", "search for an intact product with the learned potential PET-MAD and D3(BJ) (74 atoms): 383 s on 16 vCPUs (AMD EPYC)."]}